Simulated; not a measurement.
{"formula": "Cr4Mn2Zn3C3", "space_group": "C2/c", "property": "electric field gradients and quadrupole couplings", "method": {"name": "r²SCAN", "program": "dft", "known_error": "In our tests on 74 crystals, none a known magnet or with a U, 83 quadrupole couplings lay typically 10% from the measured ones, but small ones can be far off, and in four salts with nearly degenerate d orbitals Fe's Mössbauer splittings were mostly 1.6 to 3 times too large."}, "notes": ["The gradients are for atoms at rest. Vzz is the tensor's principal value of largest size. A coupling is the size of eQVzz/h, for the isotope's tabulated quadrupole moment Q (Stone, IAEA, INDC(NDS)-0833, 2021). A site's number counts its element's sites in the structure's order.", "The remaining notes are on the crystal's structure and ground state.", "r²SCAN puts the magnetic metals Cr, Fe and Co too low in energy beside many of their compounds, so one that has been made can seem unstable, most of all where that element is among its competing phases.", "A non-collinear magnetic order, of which none was calculated, may be lower.", "r²SCAN can give a metal moments that are too large, or that the real one lacks, and can choose the wrong order."], "caution": "Some of these results are doubtful; see the notes after them.", "structure": {"cell": {"a": 8.697, "b": 5.006, "c": 13.242, "beta": 102.68}, "sites": [["Cr", "8f", 0.1107, 0.0858, 0.0818], ["Cr", "8f", 0.2239, 0.0826, 0.4182], ["Mn", "8f", 0.0528, 0.4178, 0.9123], ["Zn", "4e", 0, 0.92, 0.25], ["Zn", "8f", 0.1687, 0.4151, 0.2505], ["C", "4c", 0.25, 0.25, 0], ["C", "8f", 0.0832, 0.2502, 0.4999]], "relaxed_in": "r²SCAN", "starting_structure": "a calculated one from the Open Quantum Materials Database"}, "values": {"sites": {"Cr1": {"Vzz_1e21_V_per_m2": 1.34, "asymmetry": 0.72, "isotope": "53Cr", "quadrupole_coupling_size_MHz": 4.85, "highest_NQR_line_MHz": 2.63}, "Cr2": {"Vzz_1e21_V_per_m2": 1.31, "asymmetry": 0.91, "isotope": "53Cr", "quadrupole_coupling_size_MHz": 4.74, "highest_NQR_line_MHz": 2.68}, "Mn": {"Vzz_1e21_V_per_m2": 2.32, "asymmetry": 0.61, "isotope": "55Mn", "quadrupole_coupling_size_MHz": 18.5, "highest_NQR_line_MHz": 5.23}, "Zn1": {"Vzz_1e21_V_per_m2": -8.41, "asymmetry": 0.06, "isotope": "67Zn", "quadrupole_coupling_size_MHz": 24.8, "highest_NQR_line_MHz": 7.44}, "Zn2": {"Vzz_1e21_V_per_m2": -8.76, "asymmetry": 0.08, "isotope": "67Zn", "quadrupole_coupling_size_MHz": 25.8, "highest_NQR_line_MHz": 7.75}, "C1": {"Vzz_1e21_V_per_m2": 1.04, "asymmetry": 0.1}, "C2": {"Vzz_1e21_V_per_m2": -0.56, "asymmetry": 0.21}}}, "ground_state": {"method": "r²SCAN", "program": "dft", "energy_above_hull_meV_per_atom": 50, "magnetic_order": "ferrimagnetic"}, "notes_on_the_results": {"notes": ["By Löwdin's projections, Mn's d orbitals hold 5.68 electrons, and dxy + dx²−y² − (dxz + dyz)/2 − dz² is +0.04, with z along the axis of Vzz. These counts move charge from anions to cations, so they compare only between sites with like neighbours, and to about 0.03 electron. A positive imbalance makes Vzz more positive, but uneven p orbitals, which aren't counted, often outweigh it.", "At Cr1, Cr2, Zn1, Zn2, C1 and C2, a coarser mesh of k-points may change the gradient by up to a quarter, or by 0.04 × 10²¹ V/m² where it is small.", "The gradients are those of the magnetic state, whose order, uneven filling of the orbitals or slight distortion can give a site a gradient or an asymmetry that the structure's symmetry forbids. Where it makes a site's atoms differ, the largest is given. Vzz runs from −0.47 to +2.32 at Mn, from +0.81 to +1.34 at Cr1, from +0.84 to +1.31 at Cr2, from −8.41 to −6.75 at Zn1, from −8.76 to −6.75 at Zn2 and from −0.56 to −0.54 at C2. An NQR line leaves out the hyperfine field of that order, which would split it.", "Where the asymmetry is near 1, Vzz's sign and axis say little.", "The remaining notes are on the crystal's structure and ground state.", "In its magnetic order, a distortion shifts atoms by up to 0.04 Å, which is averaged out in the structure that is given."]}, "run_times": {"this_property": ["r²SCAN single point with electric field gradients, 2 runs (24 atoms, spin-polarised): 5.5 min (300 k-points) and 13 min (735 k-points) on 16 vCPUs (Intel Xeon).", "r²SCAN single point (24 atoms, 300 k-points, spin-polarised): 5.5 min on 16 vCPUs (Intel Xeon).", "Together these used 6.4 vCPU-hours."]}}